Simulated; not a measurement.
{"formula": "Na5(CN2)3", "space_group": "Im-3m", "property": "magnetic moments under pressure", "method": {"name": "r²SCAN, from cells of slightly less and more volume with the shape and atoms relaxed, at 0 K", "program": "dft", "known_error": "In our tests of r²SCAN on three strongly magnetic metals, the net moment's fall with pressure was within 12% of the measured one in two of them, but three times too small in YFe₂, and in 29 crystals whose d ln m/d ln V was 1 or more, another meta-GGA found no magnetic order in half, and typically differed by a factor of two in the rest."}, "notes": ["The remaining notes are on the crystal's structure and ground state.", "Without a U, r²SCAN can turn an insulating salt or complex with moments into a metal."], "caution": "The crystal's structure or ground state is in some doubt; see the notes after the results.", "structure": {"cell": {"a": 7.163}, "sites": [["Na", "2a", 0, 0, 0], ["Na", "8c", 0.25, 0.25, 0.25], ["C", "6b", 0, 0.5, 0.5], ["N", "12e", 0.3285, 0, 0]], "relaxed_in": "r²SCAN", "starting_structure": "a calculated one from the Materials Project"}, "values": {"log_moment_slope_with_log_volume": 0.08, "hydrostatic_bulk_modulus_GPa": 49.0}, "ground_state": {"method": "r²SCAN", "program": "dft", "energy_above_hull_meV_per_atom": 70, "magnetic_order": "ferromagnetic", "kind_of_order_is_decided_in_this_method": false}, "notes_on_the_results": {"notes": ["With 2% less and more volume (steps of 0.02 in ln V), and the shape and atoms relaxed, in the same magnetic order, the pressure changes by +1.03 and −0.93 GPa, which is a bulk modulus of 49.0 GPa.", "The integral of the spin density's size, which is 0.09 μB per atom, changes by −0.16% when squeezed and by +0.16% when stretched, so d ln m/d ln V is 0.08. The net moment doesn't change.", "The remaining notes are on the crystal's structure and ground state.", "The magnetic order is undecided, since a rougher run with opposed spins, which are slight within the atomic spheres, ended near or below parallel spins and wasn't followed up. DFT often gives a metal weak moments that the real one lacks, so this one's may not be real."]}, "run_times": {"this_property": ["r²SCAN relaxation in a fixed cell, 3 runs (14 atoms, 8×8×8 k-mesh, spin-polarised): from 7 s (1 step) to 21 s (4 steps) on 16 vCPUs, summing to 38 s."]}}